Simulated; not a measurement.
{"formula": "YAgF4", "space_group": "P4/mmm", "property": "effective masses", "method": {"name": "r²SCAN without spin–orbit coupling or phonons, as the bare bands' conductivity masses, averaged over each edge's carriers at 300 K", "program": "The DFT code and BoltzTraP2 26.3.1", "known_error": "We have no test on bands as narrow as its holes', whose masses depend strongly on the functional, and whose real carriers often hop as small polarons, while in our tests the electrons' masses of 12 semiconductors were 8% off HSE06's."}, "notes": ["A carrier's mass is the harmonic mean over directions.", "The distance to the next band is the least at one k-point, among the states within 0.1 eV of the edge.", "Coordinates of k are in the reciprocal axes of the conventional cell.", "The remaining notes are on the crystal's structure and ground state.", "r²SCAN puts Cu's and Ag's filled d levels too high, so such a compound's gap is typically 1 to 2 eV too narrow, and can close."], "caution": "Some of these results are doubtful; see the notes after them.", "structure": {"cell": {"a": 3.817, "c": 5.851}, "sites": [["Ag", "1a", 0, 0, 0], ["Y", "1d", 0.5, 0.5, 0.5], ["F", "4i", 0, 0.5, 0.2852]], "relaxed_in": "r²SCAN", "starting_structure": "a calculated one, made by putting other elements into a structure from the Materials Project or the Crystallography Open Database and relaxing it with the learned potential PET-OMat"}, "values": {"electron_mass_mₑ": 0.58, "electron_masses_by_direction_mₑ": {"in the ab plane": 0.61, "along c": 0.54}, "electron_density_of_states_mass_mₑ": 0.58, "effective_density_of_conduction_states_at_300_K_per_cm3": 1.1e+19, "conduction_bottom_at": "Γ", "distance_to_the_next_conduction_band_eV": 2.45, "hole_mass_mₑ": 14, "hole_masses_by_direction_mₑ": {"in the ab plane": 27, "along c": 7.3}, "hole_density_of_states_mass_mₑ": 29, "effective_density_of_valence_states_at_300_K_per_cm3": 4e+21, "valence_top_at": "near k = (0.21, 0.15, 0)", "distance_to_the_next_valence_band_eV": 0.0}, "ground_state": {"method": "r²SCAN", "program": "dft", "energy_above_hull_meV_per_atom": 43, "magnetic_order": "none"}, "notes_on_the_results": {"notes": ["With spin–orbit coupling the valence top is at Γ, so the holes' masses may differ from these.", "The remaining notes are on the crystal's structure and ground state.", "The crystal lies 43 meV per atom above another structure of this formula, one built by analogy with a form of KGdF₄, in space group Pnma."]}, "run_times": {"this_property": ["r²SCAN single point with band energies, 6 runs (6 atoms, 100 k-points): from 4 s (bands at 1 k-point) to 10 s (bands at 320 k-points) on 4 vCPUs (AMD EPYC), summing to 39 s.", "BoltzTraP2, band interpolation and Boltzmann transport (6 atoms, 5 bands, 324 irreducible k-points): 7 s on 4 vCPUs (AMD EPYC).", "Together these used 3.1 vCPU-minutes."]}}